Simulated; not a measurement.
{"property": "binding energies and charge levels of a defect pair", "host": "wurtzite GaN", "formula": "GaN", "space_group": "P6_3mc", "defect": "Li on a site of Ga next to a vacancy of N", "symbol": "Li_Ga–v_N", "method": "The defects' values and the gaps are calculated by DFT, and not measured. The main ones are the hybrid HSE06's, with r²SCAN's beside them where those were obtained. The program is the DFT code, a plane-wave PAW code, at 420 eV, with one mean-value k-point in each supercell. In every functional the cell is held at r²SCAN's lattice, and the host's sites and the distances between them are r²SCAN's. At each charge r²SCAN relaxed many starts in the small cell (sites, bonds made or broken, spins and random moves), and the best of those in the main cell. HSE06 then relaxed the best few at the charges that might be stable, with further starts where a carrier might settle on one atom. Charged cells have Kumagai and Oba's correction (Phys. Rev. B 89, 195205), by our own code, with the static permittivity. Band edges are the perfect crystal's in the same functional, a hybrid's from a coarse mesh plus r²SCAN's change to a fine one, and they aren't shifted to the measured gap. As a check of the size, r²SCAN's lowest structures were relaxed again in the large cell. There is no spin–orbit coupling, dispersion term or vibrational energy. Each run's spin is collinear and fixed. Open shells with no net spin were tried only on dangling bonds in a covalent crystal, or where some moments had turned over by themselves. Holes on separate anions were mostly tried only with parallel spins, so their net spin is undecided.", "known_error": "Against 60 measured levels of pairs, most of them in Si and none a deep one in an oxide, this method's HSE06 missed by 0.09 eV on average and by at most 0.42, so close levels or spins may be in the wrong order, and 14 of the 60 came out metastable or at or beyond a band's edge. Against 18 measured binding energies HSE06 missed by 0.21 eV on average and by at most 0.74, nearly always binding too strongly. Other functionals' values weren't checked against measurements. Levels in wide-gap oxides and nitrides are probably less sure, since they move with the share of exact exchange. The large cell moved about 95% of r²SCAN's levels and bindings by 0.09 eV or less, though it tends to move a layered host's further. Searching 61 defects again, with three times the random moves, found a lower state in HSE06 for 5 of them, by 0.2 to 0.5 eV, and at 7 of 183 stable charges.", "definitions": "The two parts are nearest neighbours of their kinds of site, and an interstitial lies beside its partner or on an atom beside it. A binding energy is the separate parts' energy less the pair's, so it's positive where they attract. At a fixed charge the parts share it in the cheapest way that their counted states allow, which may leave a hole (h⁺) or an electron (e⁻) to the crystal. At a given Fermi level each has its own stable charge, and electrons come and go at that level. A neutral defect is the lowest of its neutral state and its charged ones with their carriers given to the crystal, at the band's edge or self-trapped. Each charge has the lowest sites, shape and spin that were found for it, so a level may join states on unlike sites. Levels are thermodynamic. Stable charges, structures and unlabelled values are HSE06's. A level at or just beyond an edge is of a localised state, and may lie inside the real gap, above all where HSE06's is too narrow. Another functional's values are for the same charges, from its own valence band, and may lie outside its own gap. They're left out where no such state was obtained in it, or its lowest isn't counted. A state isn't counted if a carrier has over 30% of its weight spread on the far half of the atoms, so shallow, hydrogen-like levels are missing, and such a donor or acceptor shows as charged across the gap. Nor is one in which the host breaks down at an extreme charge, by joining its anions with more holes than the parts bring or by further atoms leaving their sites, though most that have a milder charge's shape do count, as do most pairs with v_O at +2. Such states weren't searched in full. A state's energy is its cell's less the perfect cell's, with its electrons exchanged at the valence band's top and no reservoir for its atoms. Its nearest atoms are in Å from its middle. An atom's moment is the spin in its share of the cell, which can be a neighbour's dangling bond's. A small v is a vacancy.", "notes_with_values_in_HSE06_unless_they_name_another_method": ["Some of these results are doubtful; see the notes after them."], "band_gap_eV": {"HSE06": 3.2, "r2SCAN": 2.35}, "binding_energies": {"at_fixed_charge": [{"reaction": "Li_Ga(0) + v_N(+1) → Li_Ga–v_N(+1)", "binding_eV": {"HSE06": 2.78, "r2SCAN": 2.35, "r2SCAN_in_the_large_cell": 2.33}}, {"reaction": "Li_Ga(-2) + v_N(+1) → Li_Ga–v_N(-1)", "binding_eV": {"HSE06": 1.97, "r2SCAN": 1.94, "r2SCAN_in_the_large_cell": 1.95}}], "by_fermi_level_in_HSE06": [{"fermi_level": "the valence band's top", "reaction": "Li_Ga(+1) + v_N(+3) + 3 e⁻ → Li_Ga–v_N(+1)", "doubt": "Undecided, since in HSE06 it would move by -0.7 eV with the rearranged states that aren't counted.", "binding_eV": {"HSE06": 1.88}}, {"fermi_level": "mid-gap", "reaction": "Li_Ga(-2) + v_N(+1) → Li_Ga–v_N(-1)", "binding_eV": {"HSE06": 1.97}}, {"fermi_level": "the conduction band's bottom", "reaction": "Li_Ga(-2) + v_N(0) → Li_Ga–v_N(-1) + e⁻", "binding_eV": {"HSE06": 1.86}}], "between_neutral_defects_in_HSE06": {"binding_eV": {"HSE06": 4.49}, "with_their_carriers_in_the_crystal": []}, "further_apart_in_r2SCAN": {"charge": 1, "about": "Some pairings beyond nearest neighbours, on the nearest pair's kinds of site, each relaxed once at its spin, with no search. A negative energy means that it's bound more strongly.", "pairings": [{"sites_apart_Å": 3.23, "energy_above_the_nearest_pair_eV": {"r2SCAN": 0.99}}, {"sites_apart_Å": 3.73, "energy_above_the_nearest_pair_eV": {"r2SCAN": 1.4}}, {"sites_apart_Å": 3.74, "energy_above_the_nearest_pair_eV": {"r2SCAN": 1.45}}, {"sites_apart_Å": 4.54, "energy_above_the_nearest_pair_eV": {"r2SCAN": 1.42}}, {"sites_apart_Å": 4.54, "energy_above_the_nearest_pair_eV": {"r2SCAN": 1.44}}]}}, "stable_charges_in_HSE06": [1, -1], "charge_transition_levels": [{"transition": "(+1/-1)", "above_valence_band_eV": {"HSE06": 1.29, "r2SCAN": 0.69, "r2SCAN_in_the_large_cell": 0.67}, "below_conduction_band_in_HSE06_eV": 1.91}], "levels_of_metastable_charges_between": [{"transition": "(+1/0)", "above_valence_band_eV": {"HSE06": 1.38, "r2SCAN": 0.75}, "below_conduction_band_in_HSE06_eV": 1.82}, {"transition": "(0/-1)", "above_valence_band_eV": {"HSE06": 1.2, "r2SCAN": 0.64}, "below_conduction_band_in_HSE06_eV": 2.0}], "parts_alone": {"Li_Ga": {"stable_charges_in_HSE06": [1, 0, -1, -2], "charge_transition_levels": [{"transition": "(+1/0)", "above_valence_band_eV": {"HSE06": 0.05, "r2SCAN": -0.15, "r2SCAN_in_the_large_cell": -0.08}, "below_conduction_band_in_HSE06_eV": 3.15}, {"transition": "(0/-1)", "above_valence_band_eV": {"HSE06": 0.59, "r2SCAN": 0.26, "r2SCAN_in_the_large_cell": 0.24}, "below_conduction_band_in_HSE06_eV": 2.61}, {"transition": "(-1/-2)", "above_valence_band_eV": {"HSE06": 1.17, "r2SCAN": 0.72, "r2SCAN_in_the_large_cell": 0.72}, "below_conduction_band_in_HSE06_eV": 2.03}]}, "v_N": {"stable_charges_in_HSE06": [3, 1, 0], "charge_transition_levels": [{"transition": "(+3/+1)", "above_valence_band_eV": {"HSE06": 0.43, "r2SCAN": -0.14, "r2SCAN_in_the_large_cell": -0.13}, "below_conduction_band_in_HSE06_eV": 2.77}, {"transition": "(+1/0)", "above_valence_band_eV": {"HSE06": 3.09, "r2SCAN": 2.42, "r2SCAN_in_the_large_cell": 2.42}, "below_conduction_band_in_HSE06_eV": 0.11}], "levels_of_metastable_charges_between": [{"transition": "(+3/+2)", "above_valence_band_eV": {"HSE06": 0.47, "r2SCAN": -0.13, "r2SCAN_in_the_large_cell": -0.11}, "below_conduction_band_in_HSE06_eV": 2.73}, {"transition": "(+2/+1)", "above_valence_band_eV": {"HSE06": 0.38, "r2SCAN": -0.15, "r2SCAN_in_the_large_cell": -0.14}, "below_conduction_band_in_HSE06_eV": 2.81}], "levels_at_or_just_beyond_an_edge_in_HSE06": [{"transition": "(0/-1)", "above_valence_band_eV": {"HSE06": 3.19, "r2SCAN": 2.61, "r2SCAN_in_the_large_cell": 2.61}, "below_conduction_band_in_HSE06_eV": 0.01}]}}, "states": [{"method": "HSE06", "charge": 2, "stable_for_fermi_levels_eV": null, "net_spin_μB": 1, "structure": "One Li lies 0.33 Å from a 4-fold site of Ga, with 3 N at 1.88 to 2.15 Å. A 4-fold site of N is empty, 2.27 Å from the Li. Its largest moments, in μB, are 0.75 on N.", "energy_eV": {"HSE06": 3965.441}, "of_which_Kumagai_Oba_correction_eV": 0.314}, {"method": "HSE06", "charge": 1, "stable_for_fermi_levels_eV": [0.0, 1.29], "net_spin_μB": 0, "structure": "One Li lies 0.34 Å from a 4-fold site of Ga, with 3 N at 1.93 to 1.94 Å. A 4-fold site of N is empty, 2.29 Å from the Li.", "energy_eV": {"HSE06": 3965.356}, "of_which_Kumagai_Oba_correction_eV": -0.004, "nearest_atoms": ["Li -0.94 -0.54 0.37", "N -0.64 -2.28 -0.40", "N -2.30 0.58 -0.40", "N -0.64 -0.37 2.28", "Ga 0.92 2.76 0.41", "Ga 2.86 -0.59 0.41", "Ga 0.91 0.53 -2.81"], "next_state_found": {"method": "HSE06", "higher_by_eV": {"HSE06": 0.12}, "net_spin_μB": 0, "structure": "One Li lies 0.40 Å from a 4-fold site of Ga, with 3 N at 1.93 Å. A 4-fold site of N is empty, 2.35 Å from the Li."}}, {"method": "HSE06", "charge": 0, "stable_for_fermi_levels_eV": null, "net_spin_μB": 1, "structure": "One Li lies on a 4-fold site of Ga, with 3 N at 1.95 to 1.96 Å. A 4-fold site of N is empty, 2.20 Å from the Li. Its largest moments, in μB, are 0.20 on Ga, 0.20 on Ga and 0.16 on Ga.", "energy_eV": {"HSE06": 3966.736}, "of_which_Kumagai_Oba_correction_eV": 0}, {"method": "HSE06", "charge": -1, "stable_for_fermi_levels_eV": [1.29, 3.2], "net_spin_μB": 0, "structure": "One Li lies on a 4-fold site of Ga, with 3 N at 1.95 Å. A 4-fold site of N is empty, 2.20 Å from the Li.", "energy_eV": {"HSE06": 3967.932}, "of_which_Kumagai_Oba_correction_eV": 0.31, "nearest_atoms": ["Li 0.00 0.00 -1.10", "Ga -1.52 -0.88 1.74", "Ga 1.52 -0.88 1.73", "Ga 0.00 1.76 1.74", "N -1.66 -0.95 -1.51", "N 0.00 1.91 -1.51", "N 1.66 -0.95 -1.51"], "next_state_found": {"method": "HSE06", "higher_by_eV": {"HSE06": 0.03}, "net_spin_μB": 0, "structure": "One Li lies on a 4-fold site of Ga, with 3 N at 1.96 to 1.97 Å. A 4-fold site of N is empty, 2.15 Å from the Li."}}, {"method": "HSE06", "charge": -2, "stable_for_fermi_levels_eV": null, "net_spin_μB": 1, "structure": "One Li lies on a 4-fold site of Ga, with 3 N at 1.96 to 1.97 Å. A 4-fold site of N is empty, 2.16 Å from the Li. Its largest moments, in μB, are 0.27 on Ga and 0.17 on Ga.", "energy_eV": {"HSE06": 3971.906}, "of_which_Kumagai_Oba_correction_eV": 0.927}], "search": {"charges_tried": [-3, -2, -1, 0, 1, 2, 3], "r2SCAN_relaxations_in_the_small_cell": 313, "r2SCAN_relaxations_in_the_main_cell": 35, "HSE06_relaxations": 9}, "host_crystal": {"lattice": "relaxed in r²SCAN", "primitive_cell_Å": ["3.1830 0.0000 0.0000", "-1.5915 2.7566 0.0000", "0.0000 0.0000 5.1833"], "atoms_Å": ["Ga 0.0000 1.8377 0.0001", "Ga 1.5915 0.9189 2.5917", "N 0.0000 1.8377 1.9530", "N 1.5915 0.9189 4.5447"], "static_permittivity_in_r2SCAN_xx_yy_zz": [9.6, 9.6, 10.6], "supercells": {"small": {"atoms": 72, "nearest_image_Å": 9.9}, "main": {"atoms": 156, "nearest_image_Å": 12.6, "matrix": [[3, -1, 1], [-2, -3, 2], [1, -2, -2]], "k_point": [0.23, 0.27, 0.25]}, "large": {"atoms": 312, "nearest_image_Å": 16.4}}}, "notes_on_the_results": {"notes_with_values_in_HSE06_unless_they_name_another_method": ["Li_Ga(+1) has another spin within 0.1 eV, so its spin is undecided.", "Li_Ga(+3) has a state in which atoms of the host have joined or left their sites to take the further holes, which isn't counted. It would lie under the less positive charges for a Fermi level below 0.22 eV.", "Li_Ga(+4) has a state in which atoms of the host have joined or left their sites to take the further holes, which isn't counted. It would lie under the less positive charges for a Fermi level below 0.18 eV."]}, "run_times": ["search of many r²SCAN relaxations, four at a time, in the small cell, 12 runs (71 to 72 atoms): 547 to 1,039 s each on 16 vCPUs (AMD EPYC).", "r²SCAN relaxation, in the main cell, 41 runs: 49 to 250 s each on 8 vCPUs (AMD EPYC).", "HSE06 band edges, in the primitive cell (4 atoms): 11 s on 32 vCPUs (AMD EPYC).", "r²SCAN band edges, in the primitive cell, 2 runs (4 atoms): 6 to 9 s each on 32 vCPUs (AMD EPYC).", "HSE06 relaxation, in the main cell, 10 runs: 6 to 17 s each on one H100.", "r²SCAN relaxation, in the large cell: 58 s on 32 vCPUs (AMD EPYC).", "r²SCAN relaxation, in the large cell, 3 runs: 5 to 11 s each on one H100."]}